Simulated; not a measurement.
{"formula": "BaCd2F7", "space_group": "I4/mmm", "property": "plasma frequency and Fermi velocity", "method": {"name": "r²SCAN", "program": "The DFT code and BoltzTraP2 26.3.1", "known_error": "In our tests on 28 metals, its plasma frequencies missed the measured ones by 13% in the median and were mostly too high, most of all in the magnets Fe and FeSn, at 1.7 and 2.6 times the measured."}, "notes": ["BoltzTraP2 interpolated the bands from 387 irreducible k-points. The sums over the Fermi surface are at 300 K, without spin–orbit coupling. The plasma frequency is Drude's, unscreened. All electrons are taken to have one mean free path λ, which isn't calculated. Correlations that make electrons heavier are left out.", "These are the figures of the magnetic order that is given, and can change much with that order.", "The remaining notes are on the crystal's structure and ground state.", "r²SCAN can give a metal moments that are too large, or that the real one lacks, and can choose the wrong order."], "caution": "The crystal's structure or ground state is in some doubt; see the notes after the results.", "values": {"plasma_frequency_eV": 1.02, "rms_fermi_velocity_1e5_m_per_s": 0.78, "resistivity_times_mean_free_path_1e-16_ohm_m2": 39.4, "lowest_plasma_frequency_eV": 0.94, "highest_plasma_frequency_eV": 1.06, "resistivity_times_mean_free_path_along_best_axis_1e-16_ohm_m2": 36.1, "resistivity_times_mean_free_path_along_worst_axis_1e-16_ohm_m2": 48.3, "spin_polarisation_of_current_percent": -100}, "structure": {"cell": {"a": 3.877, "c": 18.218}, "sites": [["Ba", "2a", 0, 0, 0], ["Cd", "4e", 0, 0, 0.3252], ["F", "2b", 0, 0, 0.5], ["F", "4d", 0, 0.5, 0.25], ["F", "8g", 0, 0.5, 0.1073]], "relaxed_in": "r²SCAN", "starting_structure": "a calculated one from the Alexandria database"}, "ground_state": {"method": "r²SCAN", "program": "dft", "energy_above_hull_meV_per_atom": 51, "magnetic_order": "ferromagnetic"}, "notes_on_the_results": {"notes": ["The plasma frequency is 1.06 eV in the ab plane and 0.94 along c, with a root mean square of 1.02.", "The resistivity times λ is 36.1 × 10⁻¹⁶ Ω m² in the ab plane and 48.3 along c, with a harmonic mean of 39.4.", "The mean plasma frequency is 0.00 eV for the majority spin and 1.02 eV for the minority spin, which add in squares. In these sums the two spins have 0.00 and 0.91 states per eV and atom. With one relaxation time, the current's spin polarisation is 100%, in favour of the minority spin.", "The remaining notes are on the crystal's structure and ground state.", "The crystal's carriers and moments are those of holes in its anions' p bands. A functional without exact exchange spreads such holes too far, and so can a hybrid on the same symmetric structure. A real crystal would probably trap them, on single anions or in bonds between two, and not be a magnetic metal."]}, "run_times": {"this_property": ["r²SCAN single point with band energies, 5 runs (10 atoms, 784 k-points, spin-polarised): from 16 s (bands at 320 k-points) to 52 s (bands at 387 k-points) on 16 vCPUs, summing to 2.9 min.", "BoltzTraP2, band interpolation and Boltzmann transport, 3 runs (10 atoms, 13 bands): from 4 s (65 irreducible k-points) to 6 s (387 irreducible k-points) on 4 vCPUs (Intel Xeon), summing to 15 s.", "Together these used 47 vCPU-minutes."]}}